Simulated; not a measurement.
{"formula": "Hf5MoZn4", "space_group": "P4/mmm", "property": "optical response and colour of a metal", "method": {"name": "r²SCAN", "program": "dft", "known_error": "In our tests on 21 metals, its reflectance near 633 nm missed the measured one by 4 percentage points in the median, but by 19 to 28 in copper, TiN and AuAl₂, and in an earlier test by 38 in VN."}, "notes": ["The spectrum is that of independent particles, without local fields or spin–orbit coupling. The free electrons' damping isn't calculated, but taken as 0.1 eV. The transitions between bands are smeared by 0.1 eV, and their lifetimes, which would smooth peaks and dips, are left out.", "A reflectance is a flat surface's at normal incidence, and the colour is that of its mirror reflection in daylight. They and ε are means over polarisations. The film is free-standing and has that mean ε, and the sunlight is AM1.5G. The sphere is far smaller than the wavelength, and a value for a range is a mean over photon energy.", "The lowest plasmon is taken as the first energy at which ε₁ rises through zero with an ε₂ under 2, or under 5 if that zero is sharp. The strongest peak of energy loss can lie far higher. Over 8 eV ε₁ often grazes zero, so the plasmon can be many eV wide, and another zero could have counted. Its energy hasn't been tested against measurement."], "values": {"unscreened_plasma_energy_of_free_electrons_eV": 3.13, "least_unscreened_plasma_energy_over_polarisations_eV": 1.81, "polarisation_of_plasmon_and_onset": "across c", "lowest_plasmon_eV": 16.4, "interband_onset_eV": null, "reflectance_percent": {"450 nm": 50, "550 nm": 52, "633 nm": 53, "650 nm": 53}, "permittivity_at_633_nm": {"ε1": 5.0, "ε2": 24}, "interband_ε2": {"0.5 eV": 64, "0.75 eV": 40, "1 eV": 32, "1.25 eV": 23, "1.5 eV": 22, "2 eV": 23, "3 eV": 17, "5 eV": 8.2}, "colour_CIELAB": {"L*": 77, "a*": 0, "b*": 3, "C*": 3}, "sunlight_absorbed_by_an_opaque_piece_percent": 45, "daylight_through_a_10_nm_film_percent": 21, "width_of_hyperbolic_range_eV": 0.0, "absorption_of_a_small_sphere_in_water_um2_per_um3": {"400 to 700 nm": 12, "700 to 1350 nm": 5.1}, "mean_interband_ε2_from_800_to_2500_nm": 33}, "structure": {"cell": {"a": 3.328, "c": 16.168}, "sites": [["Hf", "1a", 0, 0, 0], ["Hf", "2g", 0, 0, 0.2], ["Hf", "2g", 0, 0, 0.4035], ["Mo", "1d", 0.5, 0.5, 0.5], ["Zn", "2h", 0.5, 0.5, 0.0992], ["Zn", "2h", 0.5, 0.5, 0.2995]], "relaxed_in": "r²SCAN", "starting_structure": "a calculated one from the Alexandria database"}, "ground_state": {"method": "r²SCAN", "program": "dft", "energy_above_hull_meV_per_atom": 14, "magnetic_order": "none"}, "notes_on_the_results": {"notes": ["The free electrons' plasma energy is 3.13 eV (3.6 across c and 1.8 along c). The plasmon is given for light polarised across c, where the crystal conducts best. That polarisation's ε₁ first rises through zero at 0.87 eV, but with an ε₂ of 29 that is too damped to count as a plasmon. The lowest zero that is sharp, or has little loss, is the plasmon at 16.40 eV.", "For light polarised across c, the ε₂ of the transitions between bands is already over 1 at 0.3 eV, the lowest energy that is looked at, so no onset is given. A clear window, in which it stays under 1 just above the plasmon, is looked for only where the plasmon lies under 5 eV.", "At 633 nm, depending on the polarisation, it reflects 55% across c and 49% along c, a contrast of 6 points.", "The absorption of a small sphere of it in water has no strong, clear peak between 0.5 and 5 eV, but rises to 66 μm² per μm³ by 5 eV. The sphere's plasmon needs ε₁ near −3.5 and a small ε₂.", "From 0.3 eV, the lowest energy that is looked at, to 0.82 eV, ε₁ is negative for one polarisation and positive for another, and that is the widest of several such stretches. But to count as hyperbolic it has to be larger in size than ε₂ in both, and no such range is 0.05 eV wide. Within that stretch it comes nearest at 0.32 eV, where ε is −74 + 101i across c and 45 + 91i along c."]}, "run_times": {"this_property": ["r²SCAN single point with independent-particle optics (10 atoms, 324 k-points, 162-point k-mesh for the optics, 180 bands, k·p interpolation between the k-points): 1.7 min on 4 vCPUs (AMD EPYC)."]}}